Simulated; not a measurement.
{"formula": "RuP2", "space_group": "Pnnm", "property": "an insulator's quasiparticle gap, with spin–orbit coupling", "method": {"name": "G₀W₀ with spin–orbit coupling, starting from the crystal as relaxed in r²SCAN", "program": "dft", "run_in": "G₀W₀ with spin–orbit coupling", "as_run": ["G₀W₀ from r²SCAN, by the DFT code, on the structure that r²SCAN relaxed in the DFT code, with the screening's full dependence on frequency and without phonons. Each band edge is then moved as spin–orbit coupling moves it in r²SCAN."], "by_quantity": ["band gap, least direct gap: G₀W₀ from r²SCAN, plus r²SCAN's shift by spin–orbit coupling"], "in_general": "One step of many-body perturbation theory corrects the band edges, usually r²SCAN's. With elements beyond Ni, each then moves as spin–orbit coupling moves it in r²SCAN. Excitons and phonons are left out. On 23 heavy-atom crystals it missed measured gaps by 0.2 eV on average and 0.9 at worst, mostly too wide. Beyond those, CsF's was 0.8 too narrow. Copper's filled d levels make gaps about 1 eV too narrow, probably partly because our basis is incomplete. The DFT code calculates the quasiparticle levels, and r²SCAN's with and without the coupling. Our own scripts extrapolate the first in plane waves and k-points, interpolate them onto the crystal's denser bands, and add the coupling's effect.", "caveats": ["No parameter was fitted to measurement, but r²SCAN is G₀W₀'s usual start here because it came nearest to measured gaps in tests, which may have included this crystal."]}, "notes": ["G₀W₀ from r²SCAN, by the DFT code, on the structure that r²SCAN relaxed in the DFT code, with the screening's full dependence on frequency and without phonons. Each band edge is then moved as spin–orbit coupling moves it in r²SCAN."], "caution": "Some of these results are doubtful; see the notes after them.", "structure": {"cell": {"a": 5.116, "b": 5.902, "c": 2.896}, "sites": [["Ru", "2a", 0, 0, 0], ["P", "4g", 0.1628, 0.3736, 0]], "relaxed_in": "r²SCAN", "starting_structure": "a measured one from the Crystallography Open Database"}, "values": {"band_gap_by_G₀W₀_plus_r²SCAN's_shift_by_spin–orbit_coupling_in_eV": 0.96, "least_direct_gap_by_G₀W₀_plus_r²SCAN's_shift_by_spin–orbit_coupling_in_eV": 1.37, "excess_of_the_least_direct_gap_over_the_band_gap_by_G₀W₀_plus_r²SCAN's_shift_by_spin–orbit_coupling_in_eV": 0.41}, "notes_on_the_results": {"notes": ["Band gap in G₀W₀, with spin–orbit coupling: 0.96 eV, indirect, from a point near k = (0.5, 0.5, 0.14) to a point near k = (0, 0, 0.22). The least direct gap is 1.37 eV, at a point near k = (0, 0.25, 0.22). Here k is in the reciprocal axes of the conventional cell. Without the coupling the band gap is 0.95 eV. The steps and the error that follow are of that gap.", "In r²SCAN, G₀W₀'s two edge states lie 0.62 eV apart. With bare exact exchange in place of r²SCAN's exchange and correlation they would lie 5.3 eV apart, so screening takes back 4.3 eV. The quasiparticles' weights Z are 0.78 at the top and 0.76 at the bottom.", "Convergence: 128 k-points, with the screening and the empty bands cut off at 100 eV, give an unconverged 1.10 eV. Extrapolating the mesh, from 64 and 128 points, changes that by 0.00 eV. Extrapolating the basis, by runs with harder PAW files and cutoffs of up to 400 eV on a coarser mesh, and by a remainder that is fitted to higher cutoffs in small cells, changes it by −0.15 eV. An edge lies between the mesh's points, where the correction is interpolated. The numerical error is about ±0.10 eV, mostly from interpolating between the mesh's k-points."], "on_the_method": {"caveats": ["An edge lies between the mesh's points, where the correction is interpolated. The numerical error is about ±0.10 eV, mostly from interpolating between the mesh's k-points."], "uncertainty_of_the_calculation": {"band gap": "0.1 eV"}}}, "run_times": {"this_calculation": ["G₀W₀@r²SCAN quasiparticle energies with their ground state, 6 runs (6 atoms): from 6 s (4 k-points, 225 bands, 100 eV screening cutoff) to 42 s (128 k-points, 225 bands, 100 eV screening cutoff) on 4 vCPUs (Intel Xeon), summing to 2.2 min.", "r²SCAN single point with band energies, 2 runs (6 atoms, 270 k-points): 6 s (bands at 3 k-points) and 8 s (bands at 34 k-points) on 4 vCPUs (Intel Xeon).", "r²SCAN+SOC single point with band energies (6 atoms, 168 k-points, with a search for the band edges over many further k-points): 7 s on 16 vCPUs (Intel Xeon).", "Together these used 12 vCPU-minutes."]}}